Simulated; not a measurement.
{"material": "HfO2 with Fe on 6.25% of the cation sites and compensating vacancies on 1.56% of the O sites, stress-free", "series": ["HfO2 with 2 X on cation sites and 1 anion vacancy, in a cell of 32 formula units, stress-free: the element X changes", "Fluorite oxides with 2 Fe on cation sites and 1 anion vacancy, in a cell of 32 formula units, stress-free: the host changes", "HfO2 with 2n Fe on cation sites and n anion vacancies, in a cell of 32 formula units, stress-free: the number n changes"], "method": "Plane-wave PAW DFT in our DFT code, with static nuclei, in a neutral periodic cell of 32 formula units, Hf30Fe2O63. Structures were searched with the learned potential PET-MAD, which also proposed the steps, and relaxed on r²SCAN+rVV10's forces at the k-point (¼, ¼, ¼). Values in r²SCAN, PBEsol and LDA are each relaxed again in that functional, on its own lattice, and HSE06's are single points on the r²SCAN+rVV10 structures. Energies, gaps and charges are taken on four k-points that include Γ, after a search for lower electronic states, which also tries spin in the main method, and in the others if the gap is narrow. A gap is between the last filled and the first empty level there, a defect's included. The smooth cutoff is centred at 570 eV, or 510 eV in HSE06. The cell's edges are free and its angles held, but for the monoclinic phase's own. The polar phase's long axis is a, its polar and spacer layers alternate along b, and its polar axis is c. Space groups are those of the pure oxides. Each phase was tested for a plateau by relaxing its atoms further, towards 0.001 eV/Å, and then its cell if they moved, and any fall of over 0.5 meV per formula unit was kept. The cations are in one fixed quasi-random arrangement. The moments of Fe start high and parallel, and there is no Hubbard U. The search for lower states seldom changes that order, though opposed moments can lie lower, and by unlike amounts in different structures. Coordinations are Hoppe's effective ones, with their weighted bond lengths. PET-MAD tried each compensating vacancy or guest anion on each site in turn, separately in each stress-free phase. The search for the tetragonal phase leans against forms in which Hf and Zr lose their eighth bond, and of two searches for a sevenfold phase, one that keeps it whole is preferred to one that half collapses. Two cells' levels are lined up by the mean electrostatic potential at their O atoms. There is no vibrational, surface or interface energy.", "known_errors": ["The checks against measurements give mean differences, for r²SCAN+rVV10 unless another method is named. Our marks were set beforehand. A value's is in brackets, and changes between compositions or stresses have to be within 50% of their size, with 80% going the right way.", "The polar phase's lattice constants, against measured ones of HfO2 with Ce, Y or Zr and of ZrO2: 0.6% off on 16 values (mark 1%). This met our marks.", "The HSE06 gap, against a film of Hf0.5Zr0.5O2: 6% too high on 1 value (mark 10%). This met our marks.", "The tetragonal phase's energy over the monoclinic's at 0 K, against the heats of that change in hot HfO2 and ZrO2: 28% too high on 2 values (mark 30%); the change is 98% off. This missed our marks.", "Whether the dopants with which one lab found a high remanent polarisation (Y, La, Sr, Ba, Nd, Sm and Er) favour polar over monoclinic HfO2, at 6.25%, more than those with a low one (Al, Ga, In, Mg, Co and Ni): 42 of 42 pairs go the right way. This met our marks. The order within either group wasn't tested.", "Which way HfO2's phases move with more Y, Sr, Ba, Mg or Ce, against experiment: 5 of 6 go the right way. This met our marks. The wrong one is Mg's.", "Other dopants weren't checked, nor the effects of vacancies or strain.", "VASP's r²SCAN+rVV10 differs by 6% on 23 energies (of 36 meV per formula unit on average).", "In undoped crystals, on 33 energies (of 47 meV per formula unit on average), the differences from the RPA are 6% for r²SCAN+rVV10, 33% for r²SCAN, 13% for PBEsol, 35% for LDA and 50% for HSE06.", "A doped cell's stress-free phases are searched twice, the second time harder. So a lower form may remain.", "Another quasi-random arrangement of the dopants changed 84 energies between phases by 24% on average, and 28 meV per formula unit at most."], "doubts": ["Some of these results are doubtful; see the notes after them."], "energy_over_the_polar_phase_meV_per_formula_unit": {"monoclinic (P2₁/c)": {"r²SCAN+rVV10": -49.0, "r²SCAN": -65.3, "PBEsol": -63.4, "LDA": -53.0, "HSE06": -74.0, "methods_agree_on_the_sign": "yes"}, "antipolar orthorhombic (Pbca)": {"r²SCAN+rVV10": -13.6, "r²SCAN": -9.1, "PBEsol": -10.5, "LDA": -12.8, "HSE06": -6.4, "methods_agree_on_the_sign": "yes"}, "tetragonal (P4₂/nmc)": {"r²SCAN+rVV10": 32.9, "r²SCAN": 31.4, "PBEsol": 25.3, "LDA": 23.0, "HSE06": 26.1, "methods_agree_on_the_sign": "yes"}, "non-polar orthorhombic (Pbcn)": {"r²SCAN+rVV10": 65.9, "r²SCAN": 23.8, "PBEsol": 62.6, "LDA": 117.5, "HSE06": 0.0, "methods_agree_on_the_sign": "too close to tell"}}, "lowest_of_these": {"r²SCAN+rVV10": "monoclinic", "r²SCAN": "monoclinic", "PBEsol": "monoclinic", "LDA": "monoclinic", "HSE06": "monoclinic"}, "r²SCAN+rVV10_over_the_polar_phase_in_two_other_quasi_random_arrangements_searched_once_meV_per_formula_unit": [{"monoclinic": -36.9, "antipolar": -20.6, "tetragonal": 40.9, "Pbcn": 49.0}, {"monoclinic": -48.1, "antipolar": -15.0, "tetragonal": 31.5, "Pbcn": 62.2}], "changes": {"from": "HfO2, stress-free", "the monoclinic (P2₁/c) phase's energy over the polar phase's, in meV per formula unit": {"r²SCAN+rVV10": -4.8, "r²SCAN": -3.6, "PBEsol": -2.6, "LDA": -3.4, "HSE06": -4.7, "methods_agree_on_the_sign": "yes"}, "the antipolar orthorhombic (Pbca) phase's energy over the polar phase's, in meV per formula unit": {"r²SCAN+rVV10": 6.2, "r²SCAN": 6.9, "PBEsol": 6.2, "LDA": 5.8, "HSE06": 7.0, "methods_agree_on_the_sign": "yes"}, "the tetragonal (P4₂/nmc) phase's energy over the polar phase's, in meV per formula unit": {"r²SCAN+rVV10": -48.4, "r²SCAN": -51.3, "PBEsol": -50.0, "LDA": -45.3, "HSE06": -51.1, "methods_agree_on_the_sign": "yes"}, "the non-polar orthorhombic (Pbcn) phase's energy over the polar phase's, in meV per formula unit": {"r²SCAN+rVV10": 0.0, "r²SCAN": 3.4, "PBEsol": 0.0, "LDA": -5.5, "HSE06": 4.1, "methods_agree_on_the_sign": "no"}, "the polar phase's gap, in eV": {"r²SCAN+rVV10": -3.07, "r²SCAN": -3.08, "PBEsol": -3.46, "LDA": -3.69, "HSE06": -2.43, "methods_agree_on_the_sign": "yes"}, "the polar phase's last filled and first empty levels, in eV": {"HSE06": [0.15, -2.28]}}, "phases": {"polar orthorhombic (Pca2₁)": {"search": "PET-MAD relaxed 91 starts, of which 91 kept this phase, and r²SCAN+rVV10 refined 14.", "r²SCAN+rVV10": {"a_b_c_A": [5.221, 5.01, 5.048], "volume_per_cation_site_A3": 33.01, "by_element": {"Fe": {"coordination": 5.4, "bond_A": 2.043, "bader_charge_e": 1.86}, "Hf": {"coordination": 6.7, "bond_A": 2.126, "bader_charge_e": 2.73}, "O": {"coordination": 3.4, "bond_A": 2.121, "bader_charge_e": -1.36}}, "mean_anion_shifts_from_fluorite_A": {"tetragonal_along_a": 0.345, "polar_along_c": 0.267, "antipolar_along_c": 0.275}, "moment_muB": 10.0, "rms_shift_from_the_pure_phase_A": 0.09}, "r²SCAN": {"a_b_c_A": [5.241, 5.023, 5.064]}, "PBEsol": {"a_b_c_A": [5.22, 5.01, 5.046]}, "LDA": {"a_b_c_A": [5.17, 4.969, 5.001]}, "gap_eV": {"r²SCAN+rVV10": 1.91, "r²SCAN": 1.9, "PBEsol": 0.92, "LDA": 0.68, "HSE06": 3.71}, "lowest_sites_found": [{"what": "anion vacancy", "bonded_sites": ["Fe", "Hf", "Hf"], "nearest_dopant_A": 2.0}]}, "monoclinic (P2₁/c)": {"search": "PET-MAD relaxed 91 starts, of which 91 kept this phase, and r²SCAN+rVV10 refined 10.", "r²SCAN+rVV10": {"a_b_c_A": [5.263, 5.092, 5.158], "angles_deg": [90.0, 90.0, 99.3], "volume_per_cation_site_A3": 34.11, "by_element": {"Fe": {"coordination": 5.4, "bond_A": 2.037, "bader_charge_e": 1.86}, "Hf": {"coordination": 6.7, "bond_A": 2.121, "bader_charge_e": 2.72}, "O": {"coordination": 3.4, "bond_A": 2.118, "bader_charge_e": -1.35}}, "moment_muB": 10.0}, "r²SCAN": {"a_b_c_A": [5.293, 5.114, 5.159], "angles_deg": [90.0, 90.0, 99.4]}, "PBEsol": {"a_b_c_A": [5.272, 5.097, 5.154], "angles_deg": [90.0, 90.0, 99.6]}, "LDA": {"a_b_c_A": [5.217, 5.049, 5.118], "angles_deg": [90.0, 90.0, 99.6]}, "gap_eV": {"r²SCAN+rVV10": 1.95, "r²SCAN": 1.95, "PBEsol": 0.95, "LDA": 0.68, "HSE06": 3.75}, "last_filled_and_first_empty_levels'_shifts_from_the_polar_phase_eV": {"HSE06": [-0.02, 0.02]}, "lowest_sites_found": [{"what": "anion vacancy", "bonded_sites": ["Fe", "Hf", "Hf"], "nearest_dopant_A": 2.1}]}, "antipolar orthorhombic (Pbca)": {"search": "PET-MAD relaxed 91 starts, of which 91 kept this phase, and r²SCAN+rVV10 refined 11.", "r²SCAN+rVV10": {"a_b_c_A": [5.202, 4.986, 5.05], "volume_per_cation_site_A3": 32.74, "by_element": {"Fe": {"coordination": 5.7, "bond_A": 2.063, "bader_charge_e": 1.86}, "Hf": {"coordination": 6.8, "bond_A": 2.129, "bader_charge_e": 2.73}, "O": {"coordination": 3.4, "bond_A": 2.124, "bader_charge_e": -1.36}}, "moment_muB": 10.0}, "r²SCAN": {"a_b_c_A": [5.212, 5.001, 5.065]}, "PBEsol": {"a_b_c_A": [5.201, 4.985, 5.049]}, "LDA": {"a_b_c_A": [5.159, 4.942, 5.004]}, "gap_eV": {"r²SCAN+rVV10": 1.97, "r²SCAN": 1.98, "PBEsol": 0.99, "LDA": 0.72, "HSE06": 3.74}, "last_filled_and_first_empty_levels'_shifts_from_the_polar_phase_eV": {"HSE06": [-0.06, -0.04]}, "lowest_sites_found": [{"what": "anion vacancy", "bonded_sites": ["Fe", "Hf", "Hf"], "nearest_dopant_A": 2.0}]}, "tetragonal (P4₂/nmc)": {"search": "PET-MAD relaxed 107 starts, of which 107 kept this phase, and r²SCAN+rVV10 refined 18.", "r²SCAN+rVV10": {"a_b_c_A": [5.164, 5.055, 5.07], "volume_per_cation_site_A3": 33.09, "by_element": {"Fe": {"coordination": 4.2, "bond_A": 1.931, "bader_charge_e": 1.83}, "Hf": {"coordination": 6.7, "bond_A": 2.132, "bader_charge_e": 2.73}, "O": {"coordination": 3.3, "bond_A": 2.12, "bader_charge_e": -1.36}}, "moment_muB": 10.0, "rms_shift_from_the_pure_phase_A": 0.33, "share_of_Hf_and_Zr_with_eight_bonds_of_those_that_vacancies_allow": 0.38}, "r²SCAN": {"a_b_c_A": [5.186, 5.067, 5.084]}, "PBEsol": {"a_b_c_A": [5.161, 5.054, 5.072]}, "LDA": {"a_b_c_A": [5.107, 5.011, 5.029]}, "gap_eV": {"r²SCAN+rVV10": 2.18, "r²SCAN": 2.21, "PBEsol": 1.19, "LDA": 0.92, "HSE06": 4.07}, "last_filled_and_first_empty_levels'_shifts_from_the_polar_phase_eV": {"HSE06": [-0.06, 0.3]}, "lowest_sites_found": [{"what": "anion vacancy", "bonded_sites": ["Fe", "Hf", "Hf", "Hf"], "nearest_dopant_A": 2.1}]}, "non-polar orthorhombic (Pbcn)": {"search": "PET-MAD relaxed 91 starts, of which 91 kept this phase, and r²SCAN+rVV10 refined 7.", "r²SCAN+rVV10": {"a_b_c_A": [5.686, 4.898, 5.191], "volume_per_cation_site_A3": 36.14, "by_element": {"Fe": {"coordination": 5.3, "bond_A": 1.997, "bader_charge_e": 1.88}, "Hf": {"coordination": 5.8, "bond_A": 2.077, "bader_charge_e": 2.73}, "O": {"coordination": 2.9, "bond_A": 2.072, "bader_charge_e": -1.36}}, "moment_muB": 10.0}, "r²SCAN": {"a_b_c_A": [5.721, 4.897, 5.212]}, "PBEsol": {"a_b_c_A": [5.694, 4.899, 5.188]}, "LDA": {"a_b_c_A": [5.597, 4.888, 5.127]}, "gap_eV": {"r²SCAN+rVV10": 1.97, "r²SCAN": 2.0, "PBEsol": 0.9, "LDA": 0.59, "HSE06": 3.97}, "last_filled_and_first_empty_levels'_shifts_from_the_polar_phase_eV": {"HSE06": [0.02, 0.27]}, "lowest_sites_found": [{"what": "anion vacancy", "bonded_sites": ["Fe", "Hf", "Hf"], "nearest_dopant_A": 2.0}]}}, "r²SCAN+rVV10_structure_of_the_polar_phase": {"cell_A": [[10.443, 0.0, 0.0], [0.0, 10.019, 0.0], [0.0, 0.0, 10.096]], "fractional_positions": {"Fe": "0.0202 0.9960 0.0082; 0.2158 0.5307 0.2676", "Hf": "0.0175 0.0102 0.4965; 0.9881 0.2414 0.2435; 0.9825 0.2387 0.7510; 0.0213 0.5095 0.0036; 0.0146 0.5072 0.5027; 0.9822 0.7443 0.2487; 0.9835 0.7436 0.7527; 0.2343 0.0130 0.2490; 0.2292 0.0054 0.7491; 0.2570 0.2323 0.9828; 0.2658 0.2429 0.4997; 0.2329 0.5087 0.7480; 0.2658 0.7411 0.0001; 0.2650 0.7426 0.5004; 0.5152 0.0089 0.0032; 0.5167 0.0049 0.5018; 0.5020 0.2359 0.2591; 0.4847 0.2412 0.7498; 0.5130 0.5093 0.9970; 0.5135 0.5098 0.4965; 0.4811 0.7396 0.2471; 0.4834 0.7408 0.7490; 0.7407 0.0066 0.2479; 0.7335 0.0099 0.7510; 0.7697 0.2406 0.9978; 0.7705 0.2418 0.4995; 0.7332 0.5099 0.2481; 0.7336 0.5094 0.7498; 0.7670 0.7423 0.9980; 0.7662 0.7416 0.5008", "O": "0.1407 0.1520 0.1260; 0.1200 0.1496 0.3741; 0.1324 0.1453 0.6239; 0.1146 0.1418 0.8729; 0.0898 0.4093 0.1808; 0.1844 0.4153 0.4346; 0.0653 0.4102 0.6813; 0.1849 0.4094 0.9279; 0.1302 0.6540 0.1292; 0.1118 0.6503 0.3798; 0.1327 0.6462 0.6272; 0.1169 0.6439 0.8773; 0.0657 0.9163 0.1868; 0.1864 0.9138 0.4291; 0.0654 0.9092 0.6754; 0.1815 0.9095 0.9301; 0.3842 0.1380 0.1258; 0.3720 0.1049 0.3736; 0.3834 0.1061 0.6239; 0.3654 0.1000 0.8733; 0.4285 0.3428 0.4191; 0.3162 0.3389 0.6800; 0.4275 0.3403 0.9310; 0.3814 0.6049 0.1224; 0.3607 0.6078 0.3703; 0.3824 0.6046 0.6221; 0.3663 0.6061 0.8719; 0.3206 0.8496 0.1740; 0.4344 0.8372 0.4310; 0.3161 0.8388 0.6804; 0.4345 0.8400 0.9302; 0.6408 0.1440 0.1275; 0.6237 0.1409 0.3783; 0.6340 0.1462 0.6260; 0.6117 0.1445 0.8781; 0.5579 0.4085 0.1775; 0.6789 0.4053 0.4237; 0.5652 0.4099 0.6764; 0.6819 0.4093 0.9278; 0.6323 0.6446 0.1235; 0.6142 0.6436 0.3731; 0.6321 0.6439 0.6229; 0.6169 0.6458 0.8734; 0.5644 0.9151 0.1840; 0.6856 0.9100 0.4307; 0.5651 0.9102 0.6804; 0.6814 0.9124 0.9331; 0.8902 0.1037 0.1183; 0.8714 0.1066 0.3704; 0.8835 0.1042 0.6210; 0.8589 0.1147 0.8670; 0.8214 0.3422 0.1790; 0.9345 0.3408 0.4265; 0.8176 0.3425 0.6762; 0.9361 0.3428 0.9317; 0.8837 0.6030 0.1255; 0.8638 0.6048 0.3749; 0.8831 0.6070 0.6262; 0.8671 0.6067 0.8756; 0.8141 0.8359 0.1805; 0.9330 0.8407 0.4305; 0.8147 0.8392 0.6832; 0.9332 0.8448 0.9328"}}, "notes_on_the_results": {"doubts": ["The cell that is listed as tetragonal is so only on average. It has distorted with the cell's own period, and only 38% of the Hf and Zr that could have eight bonds keep them. An undistorted tetragonal phase would lie higher."]}, "run_times": ["one phase's search with PET-MAD, and its r²SCAN+rVV10 relaxations in our DFT code, 3 runs (95 atoms): 1,598 to 2,025 s each on 4 vCPUs (AMD EPYC).", "one phase's search with PET-MAD, and its r²SCAN+rVV10 relaxations in our DFT code, 17 runs (95 atoms): 416 to 4,194 s each on 8 vCPUs (AMD EPYC).", "tighter r²SCAN+rVV10 relaxations of the phases in our DFT code, 15 runs (95 atoms): 96 to 468 s each on 8 vCPUs (AMD EPYC, Intel Xeon).", "r²SCAN+rVV10 single points in our DFT code, with a search for lower electronic states and Bader charges (95 atoms): 1,363 s on 16 vCPUs (AMD EPYC).", "the phases, bands and saddle relaxed again in r²SCAN, in our DFT code, with steps from PET-MAD (95 atoms): 4,371 s on 8 vCPUs (AMD EPYC).", "tighter r²SCAN relaxations of the phases in our DFT code (95 atoms): 1,675 s on 8 vCPUs (Intel Xeon).", "r²SCAN single points in our DFT code, with a search for lower electronic states (95 atoms): 3,897 s on 16 vCPUs (AMD EPYC 9755).", "the phases, bands and saddle relaxed again in PBEsol, in our DFT code, with steps from PET-MAD (95 atoms): 6,361 s on 8 vCPUs (Intel Xeon).", "tighter PBEsol relaxations of the phases in our DFT code (95 atoms): 626 s on 8 vCPUs (Intel Xeon).", "PBEsol single points in our DFT code, with a search for lower electronic states (95 atoms): 1,255 s on 16 vCPUs (Intel Xeon).", "the phases, bands and saddle relaxed again in LDA, in our DFT code, with steps from PET-MAD (95 atoms): 5,012 s on 8 vCPUs (AMD EPYC).", "tighter LDA relaxations of the phases in our DFT code (95 atoms): 381 s on 8 vCPUs (AMD EPYC).", "LDA single points in our DFT code, with a search for lower electronic states (95 atoms): 790 s on 16 vCPUs (AMD EPYC).", "HSE06 single points in our DFT code, with a search for lower electronic states (95 atoms): 223 s on one H200.", "r²SCAN+rVV10 single points in our DFT code, with a search for lower electronic states, 3 runs (95 atoms): 405 to 975 s each on 16 vCPUs (AMD EPYC).", "HSE06 single points in our DFT code, with a search for lower electronic states (95 atoms): 248 s on one H100."]}